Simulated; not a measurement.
{"formula": "Ba2CaAg2CuF14", "space_group": "C2/c", "property": "orbital make-up of the electronic states", "method": {"name": "r²SCAN+U (U = 3 eV on Cu), with Löwdin's projections of the states", "program": "our DFT code", "known_error": "In our tests on eleven compounds of Cr to Ni, VASP's U, which acts on other orbitals than our DFT code's, gave the d states 1 to 9 points more of the valence edge, in one made the lowest empty state another band's, and moved the d states' centre up by up to 0.4 eV and the anion's p down by up to 0.6 in the five where those were compared, while another choice of orbitals often changes a share by 10 to 60% of itself."}, "notes": ["Our DFT code projects the states on free atoms' orbitals, made orthogonal by Löwdin's method, and our own script averages over energy, so counts and shares are approximate.", "A shell's centre is the mean energy of the middle 80% of its filled states, over all its element's atoms, and its marks are the means around their 10% and 90% points. Its count includes its share of the bonds, so a formally empty shell has one too.", "What a shell has below the lowest energy that is counted, as in the 2s bands of N, O and F, is left out, so its count can be short.", "Energies are from the valence-band top, and states are counted down to −12 eV, or −17 for Ba 5p. A shell may have gaps between its marks, so its centre is a mean and needn't be a level. Weight in a distant band can pull a mark far out, and the centre too.", "The U lowers the filled states of the shell that it acts on and raises the empty ones, so these figures depend on its size.", "The shares of the highest filled and the lowest empty state are means over any states that are degenerate with them. Those within 0.3 eV can differ, since a flatter band nearby can outweigh that state.", "The rest of the states lies in shells that aren't named, such as most elements' outer s, or in no orbital, as between the atoms. Most metals' empty p shells aren't projected on, so their neighbours' counts and shares take in part of that weight.", "The empty d shells of Ba and Ca are projected on for the shares, and not for the counts.", "The d shells of Ba and Ca are wide enough to take in part of the neighbours' states, so their weight in the filled states can be too high.", "These states are calculated without spin–orbit coupling, which would split Ba 5p.", "The remaining notes are on the crystal's structure and ground state.", "r²SCAN+U can choose the wrong magnetic order, or give one to a crystal that really has none.", "Where Cu is beyond divalent, the gap and the moments can be false: r²SCAN with a U gave both to LaCuO₃, whose films are paramagnetic metals (Wang et al., arXiv:2504.07369, 2025)."], "caution": "The crystal's structure or ground state is in some doubt; see the notes after the results.", "values": {"filled_shells": {"Ag 4d": {"electrons_per_atom": 8.9, "centre_eV": -3.66, "lower_mark_eV": -5.6, "upper_mark_eV": -0.9}, "Ba 5p": {"electrons_per_atom": 6.0, "centre_eV": -9.54, "lower_mark_eV": -9.6, "upper_mark_eV": -8.6}, "Cu 3d": {"electrons_per_atom": 9.1, "centre_eV": -2.57, "lower_mark_eV": -4.9, "upper_mark_eV": -0.6}, "F 2p": {"electrons_per_atom": 5.7, "centre_eV": -2.51, "lower_mark_eV": -4.6, "upper_mark_eV": -1.1}}, "shares_within_0.3_eV_of_the_valence_band_top_percent": {"F 2p": 54, "Ag 4d": 27, "Cu 3d": 16, "the rest": 2}, "shares_within_0.3_eV_of_the_conduction_band_bottom_percent": {"F 2p": 49, "Ag 4d": 47, "Cu 3d": 1, "Ba 5d": 1, "the rest": 2}, "shares_of_the_highest_filled_state_percent": {"F 2p": 56, "Ag 4d": 28, "Cu 3d": 13, "the rest": 2}, "shares_of_the_lowest_empty_state_percent": {"F 2p": 49, "Ag 4d": 48, "Ba 5d": 1, "the rest": 2}}, "structure": {"cell": {"a": 13.907, "b": 5.436, "c": 15.062, "beta": 90.75}, "sites": [["Ag", "8f", 0.12, 0.4756, 0.3759], ["Ba", "8f", 0.1892, 0.426, 0.1225], ["Ca", "4e", 0, 0.9255, 0.25], ["Cu", "4a", 0, 0, 0], ["F", "8f", 0.0171, 0.4143, 0.6595], ["F", "8f", 0.044, 0.0784, 0.1151], ["F", "8f", 0.0838, 0.2864, 0.4917], ["F", "8f", 0.1265, 0.1921, 0.2835], ["F", "8f", 0.1358, 0.2193, 0.9588], ["F", "8f", 0.1628, 0.2915, 0.7736], ["F", "8f", 0.2387, 0.09, 0.5928]], "relaxed_in": "r²SCAN+U (U = 3 eV on Cu)", "starting_structure": "a calculated one from the Materials Project"}, "ground_state": {"method": "r²SCAN+U", "program": "our DFT code", "energy_above_hull_meV_per_atom": 26, "magnetic_order": "antiferromagnetic"}, "notes_on_the_results": {"notes": ["The highest energy at which Ba 5p holds most of the states is −9.40 eV, and the next band begins 3.40 eV above that.", "The remaining notes are on the crystal's structure and ground state.", "The crystal's relaxation began in space group Cc with 40 atoms in the primitive cell, and ended within 0.03 Å of the higher symmetry of space group C2/c.", "The electrons with a U may settle in several states, and this is the lowest that a search found in this cell.", "The crystal has moments on Ag, which has no U, and in our tests on such compounds the gap in r²SCAN+U was typically a third of HSE06's."]}, "run_times": {"this_property": ["Our DFT code, r²SCAN+U single point with density of states, 2 runs (80 atoms, 36 k-points, 192-point k-mesh for the density of states, spin-polarised): 42 to 47 min each on 16 vCPUs (AMD EPYC).", "Of these, the runs added for the analysis of the shells (methods run: r²SCAN+U) used 12 vCPU-hours.", "Of these, the runs added for the analysis of the band edges (methods run: r²SCAN+U) used 11 vCPU-hours.", "A calculation may also rest on runs that weren't added for it."]}}